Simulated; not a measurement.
{"formula": "La2AgAl3", "space_group": "P6_3/mmc", "property": "optical response and colour of a metal", "method": {"name": "r²SCAN", "program": "dft", "known_error": "In our tests on 21 metals, its reflectance near 633 nm missed the measured one by 4 percentage points in the median, but by 19 to 28 in copper, TiN and AuAl₂, and in an earlier test by 38 in VN."}, "notes": ["The spectrum is that of independent particles, without local fields or spin–orbit coupling. The free electrons' damping isn't calculated, but taken as 0.1 eV. The transitions between bands are smeared by 0.1 eV, and their lifetimes, which would smooth peaks and dips, are left out.", "A reflectance is a flat surface's at normal incidence, and the colour is that of its mirror reflection in daylight. They and ε are means over polarisations. The film is free-standing and has that mean ε, and the sunlight is AM1.5G. The sphere is far smaller than the wavelength, and a value for a range is a mean over photon energy.", "r²SCAN misplaces the f levels of La, so the transitions from or to them are unreliable.", "The lowest plasmon is taken as the first energy at which ε₁ rises through zero with an ε₂ under 2, or under 5 if that zero is sharp. The strongest peak of energy loss can lie far higher. Over 8 eV ε₁ often grazes zero, so the plasmon can be many eV wide, and another zero could have counted. Its energy hasn't been tested against measurement."], "structure": {"cell": {"a": 5.849, "c": 9.058}, "sites": [["La", "4f", "1/3", "2/3", 0.0795], ["Ag", "2a", 0, 0, 0], ["Al", "6h", 0.8314, 0.6628, 0.25]], "relaxed_in": "r²SCAN", "starting_structure": "a calculated one from the Alexandria database"}, "values": {"unscreened_plasma_energy_of_free_electrons_eV": 3.44, "least_unscreened_plasma_energy_over_polarisations_eV": 3.18, "polarisation_of_plasmon_and_onset": "along c", "lowest_plasmon_eV": 12.5, "interband_onset_eV": null, "reflectance_percent": {"450 nm": 59, "550 nm": 63, "633 nm": 61, "650 nm": 61}, "permittivity_at_633_nm": {"ε1": -3.0, "ε2": 28}, "interband_ε2": {"0.5 eV": 60, "0.75 eV": 55, "1 eV": 39, "1.25 eV": 37, "1.5 eV": 26, "2 eV": 27, "3 eV": 14, "5 eV": 7.6}, "plasmonic_quality_−ε1/ε2_at_633_nm": 0.11, "colour_CIELAB": {"L*": 83, "a*": -3, "b*": 2, "C*": 3}, "sunlight_absorbed_by_an_opaque_piece_percent": 38, "daylight_through_a_10_nm_film_percent": 17, "width_of_hyperbolic_range_eV": 0.0, "absorption_of_a_small_sphere_in_water_um2_per_um3": {"400 to 700 nm": 14, "700 to 1350 nm": 4.4}, "mean_interband_ε2_from_800_to_2500_nm": 43}, "ground_state": {"method": "r²SCAN", "program": "dft", "energy_above_hull_meV_per_atom": 11, "magnetic_order": "none"}, "notes_on_the_results": {"notes": ["The free electrons' plasma energy is 3.44 eV (3.2 across c and 3.9 along c). The plasmon is given for light polarised along c, where the crystal conducts best. That polarisation's ε₁ first rises through zero at 0.77 eV, but with an ε₂ of 41 that is too damped to count as a plasmon. The lowest zero that is sharp, or has little loss, is the plasmon at 12.50 eV.", "For light polarised along c, the ε₂ of the transitions between bands is already over 1 at 0.3 eV, the lowest energy that is looked at, so no onset is given. A clear window, in which it stays under 1 just above the plasmon, is looked for only where the plasmon lies under 5 eV.", "At 633 nm, by axis, ε is −4.7 + 25i across c and 0.40 + 34i along c.", "The absorption of a small sphere of it in water has no strong, clear peak between 0.5 and 5 eV, but rises to 69 μm² per μm³ by 5 eV. The sphere's plasmon needs ε₁ near −3.5 and a small ε₂.", "From 1.45 eV to 1.96 eV, ε₁ is negative for one polarisation and positive for another, and that is the widest of several such stretches. But to count as hyperbolic it has to be larger in size than ε₂ in both, and no such range is 0.05 eV wide. Within that stretch it comes nearest at 1.84 eV, where ε is −5.1 + 27i across c and 6.5 + 34i along c."]}, "run_times": {"this_property": ["r²SCAN single point with independent-particle optics (12 atoms, 320 k-points, 124 empty bands, k·p interpolation between the k-points): 22 min on 4 vCPUs (AMD EPYC)."]}}